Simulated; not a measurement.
{"formula": "C2H12Cl6N6Sn", "space_group": "C2/c", "property": "refractive index and optical absorption", "method": {"name": "r²SCAN+rVV10 by independent particles, moved to HSE06's gap, without excitons, local fields, phonons or spin–orbit coupling", "program": "dft", "known_error": "In our tests on three crystals of molecules or rare-gas atoms the refractive index was 6 to 9% too high, partly because their relaxed cells are denser than the measured ones."}, "notes": ["Local fields, which are strong in a molecule or a molecular ion, would lower the index most along its bonds, and can halve the birefringence.", "The onsets rest on HSE06's gap, which is too narrow in such crystals, and leave out excitons, which lower a real edge and so take back much of that error, or reverse it. In our two tests, that gap lay 0.3 and 0.4 eV above the measured edge of absorption.", "The remaining notes are on the crystal's structure and ground state.", "In a crystal of molecules, the gap in r²SCAN+rVV10 was typically 35 to 45% narrower than by G₀W₀ in our tests."], "structure": {"cell": {"a": 15.005, "b": 8.653, "c": 13.167, "beta": 122.63}, "sites": [["Sn", "4e", 0, 0.1494, 0.25], ["C", "8f", 0.1168, 0.3505, 0.6435], ["N", "8f", 0.0291, 0.3499, 0.6454], ["N", "8f", 0.1613, 0.2175, 0.6434], ["N", "8f", 0.1613, 0.4837, 0.6446], ["H", "8f", 0.0088, 0.2499, 0.862], ["H", "8f", -0.0071, 0.4497, 0.643], ["H", "8f", 0.1208, 0.1174, 0.6267], ["H", "8f", 0.1314, 0.4141, 0.15], ["H", "8f", 0.2202, 0.2172, 0.6275], ["H", "8f", 0.2283, 0.4861, 0.6439], ["Cl", "8f", 0.0778, 0.1496, 0.1275], ["Cl", "8f", 0.1267, 0.0488, 0.8811], ["Cl", "8f", 0.1255, 0.3528, 0.3755]], "relaxed_in": "r²SCAN+rVV10", "starting_structure": "a measured one from the Crystallography Open Database"}, "values": {"refractive_index_at_long_wavelengths": 1.68, "electronic_permittivity": 2.81, "refractive_index_at_589_nm": 1.7, "refractive_index_at_589_nm_by_polarisation": {"perpendicular to the ab plane": 1.63, "along b": 1.74, "along a": 1.74}, "birefringence_at_long_wavelengths": 0.101, "birefringence_at_589_nm": 0.105, "abbe_number": 39, "onset_of_direct_absorption_at_1_per_μm_eV": 4.76, "onset_above_band_gap_eV": 0.63, "onset_of_direct_absorption_at_10_per_μm_eV": 5.15, "direct_absorption_at_589_nm_per_μm": 0, "efficiency_of_an_ideal_solar_cell_0.5_μm_thick_by_direct_absorption_percent": 0.0}, "ground_state": {"method": "r²SCAN+rVV10", "program": "dft", "energy_above_hull_meV_per_atom": 23, "magnetic_order": "none"}, "notes_on_the_results": {"notes": ["Every transition is moved up by 0.99 eV, which makes the least direct gap 4.18 eV, as in HSE06. The band gap in HSE06 is 4.13 eV, and without phonons nothing is absorbed between the two.", "The transition across r²SCAN+rVV10's least direct gap, at Γ, is forbidden or nearly so: its Kane energy 2|p|²/m is under 0.01 eV. The first transition at that point whose mean Kane energy is 1 eV or more lies 3.05 eV higher.", "Direct absorption that is under 1 per μm, but can still matter in a thick piece, begins at the least direct gap of 4.18 eV.", "Some polarisation reaches 1 per μm at 4.57 eV, and at 4.88 eV all of them do, a spread of 0.32 eV. The first polarisation lies nearly perpendicular to the ab plane and the last along b, 90° apart. In between, the strongest absorption falls back to 1.4 per μm, at 4.74 eV.", "Up to 11 eV, the mean ε₂, smoothed by 0.1 eV, has peaks of 0.95 at 5.3 eV, 6.4 at 7.7 eV and 3.3 at 9.7 eV.", "The remaining notes are on the crystal's structure and ground state.", "Its volume ends 6% smaller than in the measured structure from which it began. The calculation leaves out thermal and zero-point expansion."]}, "run_times": {"this_property": ["HSE06 single point with band energies (54 atoms, 12 k-points, bands at 4 k-points): 57 s on 32 vCPUs (Intel Xeon).", "r²SCAN+rVV10 single point with independent-particle optics (54 atoms, 30 k-points, 262 bands, k·p interpolation between the k-points): 1.9 min on 16 vCPUs (Intel Xeon).", "r²SCAN+rVV10 single point with independent-particle optics (54 atoms, 30 k-points, 1 k-point for the optics, 83 empty bands): 84 s on 16 vCPUs (Intel Xeon).", "Together these used 84 vCPU-minutes."]}}